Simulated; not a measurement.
{"formula": "Ra2CuPoO6", "space_group": "I4/mmm", "property": "refractive index and optical absorption", "method": {"name": "r²SCAN by independent particles, moved to HSE06's gap, without excitons, local fields, phonons or spin–orbit coupling", "program": "dft", "known_error": "We have no test on magnets, and in our tests on 54 other crystals with direct gaps over 1.2 eV, it missed the refractive index measured below the gap by 3% on average."}, "notes": ["The onsets share the error of HSE06's gap. In our tests on nine magnetic oxides of copper, HSE06's gap was always wider than the measured one, by 1.4 eV on average.", "The remaining notes are on the crystal's structure and ground state.", "Nearly all the compounds of Po and Ra from which the hull is built are copies of like elements' compounds, so a missing competing phase is likelier than usual.", "Without spin–orbit coupling, the gap in r²SCAN of a compound of Pb, Bi or Po can be far wider than the real one, as it is in PbTe and Bi₂Te₃.", "r²SCAN can choose the wrong magnetic order, or give one to a crystal that really has none."], "caution": "Some of these results are doubtful; see the notes after them.", "values": {"refractive_index_at_long_wavelengths": 3.06, "electronic_permittivity": 9.38, "refractive_index_at_589_nm": 2.55, "refractive_index_at_589_nm_by_polarisation": {"across c": 2.7, "along c": 2.23}, "birefringence_at_long_wavelengths": 0.094, "birefringence_at_589_nm": 0.584, "abbe_number": null, "onset_of_direct_absorption_at_1_per_μm_eV": 0.87, "onset_above_band_gap_eV": 0.0, "onset_of_direct_absorption_at_10_per_μm_eV": 1.43, "direct_absorption_at_589_nm_per_μm": 35, "efficiency_of_an_ideal_solar_cell_0.5_μm_thick_by_direct_absorption_percent": 27.7}, "structure": {"cell": {"a": 5.773, "c": 9.005}, "sites": [["Ra", "4d", 0, 0.5, 0.25], ["Cu", "2a", 0, 0, 0], ["Po", "2b", 0, 0, 0.5], ["O", "4e", 0, 0, 0.2739], ["O", "8h", 0.2427, 0.2427, 0]], "relaxed_in": "r²SCAN", "starting_structure": "a guess, made by putting other elements into another crystal's structure, with its cell estimated from like compounds, by learned potentials and a fit to DFT's volumes"}, "ground_state": {"method": "r²SCAN", "program": "dft", "energy_above_hull_meV_per_atom": 11, "magnetic_order": "antiferromagnetic"}, "notes_on_the_results": {"notes": ["Every transition is moved up by 0.65 eV, which makes the least direct gap 0.87 eV, as in HSE06. That is also its band gap.", "The transition across r²SCAN's least direct gap is weak: its Kane energy 2|p|²/m is 0.24 eV, as a mean over polarisations (0.00 across c and 0.72 along c). No transition at that point up to 3.0 eV higher has a mean Kane energy of 1 eV.", "The polarisations' onsets lie close together: their spread, from where one reaches 1 per μm to where all do, is 0.02 eV.", "Up to 8 eV, the mean ε₂, smoothed by 0.1 eV, has peaks of 2.8 at 1.0 eV and 12 at 1.7 eV.", "Light of 589 nm lies above the direct gap, so the index there is the real part of a complex one, which we haven't tested and which can change fast with the wavelength. The mean index doesn't rise from 656 nm to 486, where it is 2.73 and 2.20, so it has no Abbe number.", "Sunlight (AM1.5G) offers 52.1 mA/cm² above the band gap of 0.87 eV, of which a film 500 nm thick on a mirror, with no reflection at its front, absorbs 51.4. With only the radiative loss of a perfect absorber with that gap, a film's efficiency would be 27.7%. That is as uncertain as the absorption near the edge.", "The shift exceeds the gap that it corrects, so the strength of the absorption near the edge is uncertain. Where that absorption is strong, the index is uncertain too, even at long wavelengths. In a magnet one shift for all transitions is crude, and those within an ion's own shell, which colour many such crystals, are missing. If p, d or f levels of Po form a band edge, spin–orbit coupling mixes them, which can brighten a weak or forbidden transition, though not one that parity forbids.", "The order of its spins splits polarisations that the given structure makes alike, so the spread of the onsets is unsure, and the birefringence may owe something to that order.", "The remaining notes are on the crystal's structure and ground state.", "The crystal's relaxation began in space group I4/m with 10 atoms in the primitive cell, and ended within 0.03 Å of the higher symmetry of space group I4/mmm.", "The crystal lies 11 meV per atom above another structure of this formula, one built by analogy with a form of Ba₂CuTeO₆, in space group C2/m.", "Against the structure on which the magnetic orders were first compared, the lowest one's relaxation strains the crystal by up to 2.1% and shifts atoms by up to 0.06 Å."]}, "run_times": {"this_property": ["HSE06 single point with band energies, 3 runs (20 atoms, 18 k-points, spin-polarised): from 80 s (bands at 5 k-points) to 1.8 min (bands at 9 k-points) on 32 vCPUs (Intel Xeon), summing to 4.5 min.", "PBEsol+U single point, 2 runs (20 atoms, 8 k-points, spin-polarised): 27 to 38 s each on 4 vCPUs (Intel Xeon).", "PBEsol+U search for the lowest filling of the orbitals (20 atoms, 8 k-points, spin-polarised, light settings): 75 s on 4 vCPUs (Intel Xeon).", "r²SCAN single point with independent-particle optics, 2 runs (20 atoms, 300 k-points, spin-polarised): 2.9 min (1 k-point for the optics, 44 empty bands) and 67 min (83 empty bands, k·p interpolation between the k-points) on 16 vCPUs (Intel Xeon).", "Together these used 21 vCPU-hours."]}}